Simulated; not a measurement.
{"material": "amorphous Si₈₁Y₁₄Al₅ oxynitride with 56% N", "family": "silicate glasses and oxynitrides", "design": {"base": "Si", "second": "Y", "second_percent": 14, "third": "Al", "third_percent": 5, "fourth": null, "fourth_percent": 0, "nitrogen": 56}, "nominal_atomic_percent": {"Al": 2.01, "N": 33.49, "O": 26.32, "Si": 32.55, "Y": 5.63}, "method": "One cell of this glass, which learned potentials quenched from the melt and DFT then relaxed. One cell's values scatter about the glass's. Springs kept the hot anions from pairing. So fast a quench leaves more disorder than a real glass has, and the composition may really crystallise or unmix. VASP then calculated the cells in r²SCAN+rVV10 at one k-point, without spin. A cell counts as relaxed if no force is over 0.15 eV/Å. A learned potential proposes how the ions follow a strain or a field, and directions in which it slides are pinned. That can leave one cell's modulus a fifth too high. The moduli are Voigt's averages, an upper bound. Neighbours are counted within 1.32 times the cation's usual distance to its three nearest anions, and their means are over the cations. The mean bond length averages each kind of bond's median. The formation energy is from the elements' crystals and molecules, whose runs had their own cutoff and k-meshes, with no correction. The electrons' responses are plain r²SCAN's. The spectrum is of independent electrons on a finer mesh, with the empty bands raised by HSE06's shift. Tauc's line is fitted where α is 30,000 to 200,000 per cm, and no gap is given where it ends well below the cells' lowest transitions. The index is at 633 nm, from ε∞ in a finite field, with that spectrum's dispersion.", "check_against_measurements": {"summary": "Against measurements on dense films and bulk glasses of oxides and oxynitrides, this method's mean error, and its root-mean-square error in a change, were: density 1% low and 5% (45 cases); Young's modulus 18% low and 21% (29 cases); index 1% high and 3% (34 cases); dielectric constant κ 3% low and 37% (76 cases); Tauc gap 13% low and 23% (31 cases, and 1 with no value). Over amorphous materials of all sorts, they were 1% high and 2% for 50 bond lengths, and 1% high and 13% for 53 coordination numbers. No formation energy or thermal conductivity was compared.", "properties": {"density": {"bar": "met", "least_change_taken_as_resolved": "12%"}, "Young's modulus": {"bar": "missed, with an error in a change of 21% (23% among films), against a bar of 11% and 64% for predicting no change", "least_change_taken_as_resolved": "26%"}, "refractive index": {"bar": "missed, with an error in a change of 4.1% among films, against a bar of 3.5% and 19% for predicting no change", "least_change_taken_as_resolved": "7%"}, "dielectric constant κ": {"bar": "missed, with an error in a change of 37% (45% among films), against a bar of 15% and 90% for predicting no change", "least_change_taken_as_resolved": "45%"}, "Tauc gap": {"bar": "missed, with an error in a change of 23%, against a bar of 9% and 39% for predicting no change", "least_change_taken_as_resolved": "26%"}, "mean bond length": {"bar": "missed, with an error in a change of 2.7% among films, against a bar of 2% and 22% for predicting no change", "least_change_taken_as_resolved": "4%"}, "mean coordination number": {"bar": "missed, with an error in a change of 13% (15% among films), against a bar of 10% and 69% for predicting no change", "least_change_taken_as_resolved": "17%"}}}, "atoms_in_the_cell": {"Al": 2, "N": 33, "O": 25, "Si": 32, "Y": 5}, "density_g_per_cm3": 3.262, "youngs_modulus_gpa": 174.911, "mean_coordination": 4.385, "mean_bond_length_angstrom": 1.836, "formation_energy_ev_per_atom": -1.956, "static_dielectric_constant": 9.329, "refractive_index": 1.898, "tauc_gap_ev": 4.551, "bulk_modulus_gpa": 133.204, "shear_modulus_gpa": 68.263, "electronic_dielectric_constant": 3.51, "hse06_gap_between_levels_at_gamma_ev": 3.691, "failures": [], "structure_from_the_learned_potential": {"cubic_cell_side_angstrom": 10.484, "positions_angstrom": {"Al": [[0.819, 3.685, 3.333], [5.018, 5.944, 3.106]], "N": [[0.715, 3.493, 9.594], [0.362, 7.864, 2.171], [3.426, 0.597, 4.512], [9.797, 7.902, 4.759], [8.973, 7.87, 7.615], [10.211, 2.327, 7.077], [2.036, 8.782, 4.11], [2.021, 5.984, 8.699], [4.493, 8.456, 5.309], [4.873, 6.81, 9.568], [0.334, 6.295, 0.313], [5.57, 2.066, 8.531], [2.207, 6.811, 6.132], [0.033, 9.04, 10.073], [8.625, 6.338, 2.592], [5.75, 4.689, 4.375], [8.263, 3.168, 8.915], [5.091, 0.57, 6.331], [1.581, 3.605, 1.641], [1.672, 0.851, 9.338], [2.524, 1.691, 6.982], [6.226, 7.264, 3.498], [4.156, 3.216, 5.441], [6.7, 3.899, 6.628], [6.949, 7.644, 0.626], [0.479, 10.478, 3.212], [5.527, 2.113, 2.992], [8.138, 0.995, 2.646], [8.511, 5.459, 5.395], [5.892, 0.027, 1.245], [3.982, 4.847, 7.593], [3.322, 10.463, 1.955], [10.253, 1.282, 0.7]], "O": [[7.7, 1.418, 7.006], [3.515, 6.467, 3.793], [10.073, 2.651, 2.646], [7.112, 3.115, 1.153], [6.365, 9.781, 8.661], [7.226, 8.439, 5.75], [5.443, 5.545, 1.463], [3.49, 4.502, 10.343], [3.981, 2.31, 0.836], [9.94, 5.14, 8.315], [2.522, 8.108, 0.25], [1.262, 2.765, 4.718], [9.366, 10.166, 6.132], [1.749, 9.544, 7.138], [7.855, 3.267, 3.884], [0.185, 5.418, 3.402], [1.456, 4.202, 6.786], [9.387, 4.089, 0.702], [3.796, 4.119, 2.781], [5.811, 6.307, 6.26], [8.032, 9.009, 2.49], [3.914, 10.454, 8.632], [6.096, 10.119, 3.94], [7.138, 5.21, 9.933], [9.415, 0.363, 8.731]], "Si": [[6.972, 2.647, 7.81], [9.318, 6.298, 4.208], [10.201, 6.314, 1.915], [6.05, 6.295, 0.179], [5.967, 7.595, 5.144], [1.235, 2.677, 6.305], [2.432, 5.462, 7.032], [9.91, 3.405, 8.404], [3.022, 7.601, 4.843], [6.963, 10.24, 2.553], [7.399, 7.513, 2.294], [9.213, 0.902, 7.187], [0.967, 8.009, 0.567], [4.818, 10.079, 4.941], [7.937, 3.862, 0.0], [0.407, 8.766, 3.624], [2.353, 0.232, 7.978], [4.785, 3.349, 3.868], [4.638, 1.039, 1.837], [3.795, 1.605, 5.828], [3.214, 3.703, 1.319], [0.694, 5.242, 9.527], [5.436, 0.427, 7.991], [5.123, 4.603, 6.203], [7.345, 4.315, 4.989], [3.719, 5.708, 9.154], [2.369, 10.322, 3.35], [9.852, 1.031, 2.392], [0.208, 2.972, 0.786], [0.242, 0.249, 9.897], [7.214, 2.417, 2.641], [8.811, 8.601, 6.071]], "Y": [[0.793, 7.83, 7.727], [7.814, 5.927, 7.538], [8.171, 8.982, 9.563], [4.458, 9.044, 0.106], [3.39, 2.546, 9.102]]}}, "structure_relaxed_by_dft": {"cubic_cell_side_angstrom": 10.478, "positions_angstrom": {"Al": [[0.831, 3.684, 3.33], [5.011, 5.927, 3.1]], "N": [[0.723, 3.487, 9.586], [0.387, 7.858, 2.173], [3.426, 0.605, 4.503], [9.795, 7.897, 4.76], [8.959, 7.869, 7.61], [10.194, 2.325, 7.062], [2.031, 8.792, 4.119], [2.019, 5.977, 8.683], [4.485, 8.452, 5.3], [4.874, 6.799, 9.557], [0.348, 6.294, 0.313], [5.566, 2.074, 8.527], [2.206, 6.783, 6.1], [0.018, 9.035, 10.069], [8.638, 6.337, 2.592], [5.759, 4.683, 4.373], [8.266, 3.149, 8.921], [5.071, 0.566, 6.334], [1.583, 3.613, 1.636], [1.645, 0.853, 9.322], [2.505, 1.685, 6.972], [6.232, 7.239, 3.505], [4.157, 3.22, 5.446], [6.705, 3.906, 6.634], [6.934, 7.631, 0.638], [0.476, 10.476, 3.207], [5.526, 2.115, 2.988], [8.129, 0.993, 2.661], [8.521, 5.454, 5.4], [5.898, 0.031, 1.241], [3.983, 4.828, 7.593], [3.315, 10.468, 1.957], [10.222, 1.284, 0.697]], "O": [[7.685, 1.416, 6.994], [3.513, 6.489, 3.755], [10.072, 2.661, 2.638], [7.118, 3.112, 1.155], [6.339, 9.768, 8.663], [7.217, 8.448, 5.741], [5.434, 5.521, 1.46], [3.483, 4.502, 10.338], [3.981, 2.314, 0.844], [9.926, 5.137, 8.305], [2.523, 8.123, 0.212], [1.275, 2.751, 4.705], [9.365, 10.159, 6.123], [1.803, 9.501, 7.14], [7.855, 3.265, 3.892], [0.201, 5.409, 3.403], [1.435, 4.197, 6.782], [9.39, 4.104, 0.701], [3.791, 4.114, 2.797], [5.794, 6.306, 6.256], [8.028, 8.997, 2.495], [3.906, 0.02, 8.654], [6.082, 10.109, 3.934], [7.137, 5.202, 9.924], [9.394, 0.358, 8.719]], "Si": [[6.972, 2.649, 7.809], [9.322, 6.287, 4.207], [10.211, 6.31, 1.916], [6.042, 6.28, 0.18], [5.959, 7.592, 5.141], [1.226, 2.67, 6.296], [2.434, 5.441, 7.017], [9.909, 3.399, 8.398], [3.018, 7.602, 4.831], [6.96, 10.23, 2.553], [7.396, 7.497, 2.301], [9.2, 0.904, 7.176], [0.971, 8.012, 0.564], [4.81, 10.076, 4.941], [7.942, 3.856, 10.476], [0.406, 8.767, 3.622], [2.347, 0.231, 7.975], [4.792, 3.345, 3.874], [4.639, 1.036, 1.835], [3.781, 1.609, 5.822], [3.215, 3.709, 1.326], [0.694, 5.238, 9.517], [5.426, 0.44, 7.992], [5.121, 4.598, 6.204], [7.349, 4.315, 4.995], [3.713, 5.701, 9.145], [2.359, 10.328, 3.347], [9.836, 1.039, 2.392], [0.208, 2.97, 0.789], [0.223, 0.248, 9.892], [7.21, 2.419, 2.646], [8.802, 8.597, 6.06]], "Y": [[0.794, 7.812, 7.699], [7.797, 5.937, 7.546], [8.153, 8.983, 9.569], [4.475, 9.026, 0.096], [3.375, 2.53, 9.112]]}}, "run_times": ["melt and quench on the learned potential PET-MAD-S 1.6 (with VASP's single points, to correct its pressure), 6 runs (97 to 102 atoms): 4,097 to 6,505 s each on 4 vCPUs (AMD EPYC, Intel Xeon).", "r²SCAN+rVV10 relaxation in VASP, 6 runs (97 to 102 atoms): 164 to 439 s each on 16 vCPUs (AMD EPYC, Intel Xeon).", "r²SCAN response to a field in VASP, 4 runs (97 to 102 atoms): 636 to 1,501 s each on 16 vCPUs (AMD EPYC, Intel Xeon).", "r²SCAN+rVV10 force constants in VASP, 4 runs (97 to 102 atoms): 346 to 891 s each on 16 vCPUs (AMD EPYC).", "r²SCAN+rVV10 elastic constants in VASP, 6 runs (97 to 102 atoms): 531 to 984 s each on 16 vCPUs (AMD EPYC, Intel Xeon).", "HSE06 levels in VASP, 4 runs (97 to 102 atoms): 83 to 101 s each on 16 vCPUs (AMD EPYC, Intel Xeon).", "r²SCAN optical spectrum in VASP, 4 runs (97 to 102 atoms): 305 to 882 s each on 16 vCPUs (AMD EPYC, Intel Xeon)."]}